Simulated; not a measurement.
{"formula": "Pd6AlSn2", "space_group": "P-62m", "property": "plasma frequency and Fermi velocity", "method": {"name": "r²SCAN", "program": "The DFT code and BoltzTraP2 26.3.1", "known_error": "In our tests on 28 metals, its plasma frequencies missed the measured ones by 13% in the median and were mostly too high, most of all in the magnets Fe and FeSn, at 1.7 and 2.6 times the measured."}, "notes": ["BoltzTraP2 interpolated the bands from 140 irreducible k-points. The sums over the Fermi surface are at 300 K, without spin–orbit coupling. The plasma frequency is Drude's, unscreened. All electrons are taken to have one mean free path λ, which isn't calculated. Correlations that make electrons heavier are left out."], "structure": {"cell": {"a": 7.068, "c": 3.38}, "sites": [["Pd", "3f", 0.3785, 0, 0], ["Pd", "3g", 0.7424, 0, 0.5], ["Al", "1a", 0, 0, 0], ["Sn", "2d", "1/3", "2/3", 0.5]], "relaxed_in": "r²SCAN", "starting_structure": "a calculated one from the Alexandria database"}, "values": {"plasma_frequency_eV": 5.39, "rms_fermi_velocity_1e5_m_per_s": 7.5, "resistivity_times_mean_free_path_1e-16_ohm_m2": 13.3, "lowest_plasma_frequency_eV": 5.3, "highest_plasma_frequency_eV": 5.55, "resistivity_times_mean_free_path_along_best_axis_1e-16_ohm_m2": 11.6, "resistivity_times_mean_free_path_along_worst_axis_1e-16_ohm_m2": 14.3}, "ground_state": {"method": "r²SCAN", "program": "dft", "energy_above_hull_meV_per_atom": 4, "magnetic_order": "none"}, "notes_on_the_results": {"notes": ["The plasma frequency is 5.30 eV in the ab plane and 5.55 along c, with a root mean square of 5.39. On their own k-mesh, these sums have 0.32 states per eV and atom at the Fermi level.", "The resistivity times λ is 14.3 × 10⁻¹⁶ Ω m² in the ab plane and 11.6 along c, with a harmonic mean of 13.3."]}, "run_times": {"this_property": ["r²SCAN single point with band energies, 2 runs (9 atoms, 432 k-points): 26 s (bands at 64 k-points) and 39 s (bands at 140 k-points) on 4 vCPUs (AMD EPYC).", "r²SCAN single point with band energies (9 atoms, 432 k-points, bands at 320 k-points): 25 s on 16 vCPUs (AMD EPYC).", "BoltzTraP2, band interpolation and Boltzmann transport, 2 runs (9 atoms, 5 bands): 12 s (64 irreducible k-points) and 13 s (140 irreducible k-points) on 4 vCPUs (AMD EPYC).", "Together these used 13 vCPU-minutes."]}}